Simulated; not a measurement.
{"formula": "Rb4Cu2SbP", "space_group": "Amm2", "property": "refractive index and optical absorption", "method": {"name": "r²SCAN+rVV10 by independent particles, moved to HSE06's gap, without excitons, local fields, phonons or spin–orbit coupling", "program": "dft", "known_error": "In our tests on 54 crystals with direct gaps over 1.2 eV, it missed the refractive index measured below the gap by 3% on average, while Abbe numbers were about a quarter too high, and absorption near the edge was often only half the measured."}, "notes": ["If p, d or f levels of Sb form a band edge, spin–orbit coupling mixes them, which can brighten a weak or forbidden transition, though not one that parity forbids, and can shrink the spread between polarisations.", "The onsets share the error of HSE06's gap. In our tests on 80 compounds of Cu or Ag, HSE06 missed the measured gap by 0.35 eV on average, and was usually too narrow.", "The remaining notes are on the crystal's structure and ground state.", "The gap in r²SCAN+rVV10 is typically 20 to 30% too narrow, by our tests."], "caution": "Some of these results are doubtful; see the notes after them.", "values": {"refractive_index_at_long_wavelengths": 2.46, "electronic_permittivity": 6.03, "refractive_index_at_589_nm": 2.91, "refractive_index_at_589_nm_by_polarisation": {"along a": 3.13, "along b": 2.57, "along c": 2.99}, "birefringence_at_long_wavelengths": 0.328, "birefringence_at_589_nm": 0.555, "abbe_number": null, "onset_of_direct_absorption_at_1_per_μm_eV": 2.35, "onset_above_band_gap_eV": 0.56, "onset_of_direct_absorption_at_10_per_μm_eV": 2.54, "direct_absorption_at_589_nm_per_μm": 0.58, "efficiency_of_an_ideal_solar_cell_0.5_μm_thick_by_direct_absorption_percent": 17.0}, "structure": {"cell": {"a": 6.336, "b": 10.671, "c": 7.551}, "sites": [["Rb", "4d", 0, 0.1591, 0], ["Rb", "4e", 0.5, 0.1724, 0.3151], ["Cu", "4c", 0.2926, 0, 0.6855], ["Sb", "2a", 0, 0, 0.4594], ["P", "2b", 0.5, 0, 0.9186]], "relaxed_in": "r²SCAN+rVV10", "starting_structure": "a calculated one from the Open Quantum Materials Database"}, "ground_state": {"method": "r²SCAN+rVV10", "program": "dft", "energy_above_hull_meV_per_atom": 26, "magnetic_order": "none"}, "notes_on_the_results": {"notes": ["Every transition is moved up by 0.47 eV, which makes the least direct gap 1.79 eV, as in HSE06. That is also its band gap, to within 0.02 eV.", "The transition across r²SCAN+rVV10's least direct gap, at Γ, is weak: its Kane energy 2|p|²/m is 0.21 eV, as a mean over polarisations (0.00 along a, 0.64 along b and 0.00 along c). The first transition at that point whose mean Kane energy is 1 eV or more lies 1.03 eV higher.", "Direct absorption that is under 1 per μm, but can still matter in a thick piece, begins at the least direct gap of 1.79 eV.", "Some polarisation reaches 1 per μm at 1.86 eV, and at 2.46 eV all of them do, a spread of 0.60 eV. By axis, it is first reached at 2.46 eV along a, 1.86 eV along b and 2.37 eV along c.", "Up to 9 eV, the mean ε₂, smoothed by 0.1 eV, has peaks of 9.2 at 3.4 eV and 4.6 at 5.7 eV.", "Light of 589 nm lies above the direct gap, so the index there is the real part of a complex one, which we haven't tested and which can change fast with the wavelength. The mean index rises by 0.8309 from 656 to 486 nm, for an Abbe number of 2.3, which doesn't count, since the crystal absorbs at or near those wavelengths.", "Sunlight (AM1.5G) offers 20.1 mA/cm² above the band gap of 1.78 eV, of which a film 500 nm thick on a mirror, with no reflection at its front, absorbs 12.6. With only the radiative loss of a perfect absorber with that gap, a film's efficiency would be 17.0%."]}, "run_times": {"this_property": ["HSE06 single point with band energies (8 atoms, 64 k-points, bands at 2 k-points): 31 s on 16 vCPUs (Intel Xeon).", "r²SCAN+rVV10 single point with independent-particle optics (8 atoms, 72 k-points, 36-point k-mesh for the optics, 92 bands, k·p interpolation between the k-points): 60 s on 4 vCPUs (Intel Xeon).", "r²SCAN+rVV10 single point with independent-particle optics (8 atoms, 72 k-points, 1 k-point for the optics, 14 empty bands): 45 s on 4 vCPUs (Intel Xeon).", "Together these used 15 vCPU-minutes."]}}